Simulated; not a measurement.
{"fragment": "MoO2Br2", "formula": "MoO2Br2", "covered_by": "CH3*, 10 in the cell, or 7.4 a nm²", "face": "Mo₃Si(110)", "about": "Part of a network of reactions for the thermal atomic layer deposition of Mo3Si on itself. The slab was cut from the crystal at rev-vdW-DF2's lattice (a = 4.891 Å), and is 6.7 Å thick, with its lowest 44% of atoms held and Si outermost. In rev-vdW-DF2 it had the lowest surface energy of 15 endings of 5 low-index faces that aren't polar, each in its smallest cell, at chemical potentials midway between those of the film's equilibria with its two neighbouring solids. In rev-vdW-DF2's tests of this slab with Cl, CO and an adatom, a finer k-mesh than the energies' moved an energy of adsorption by up to 0.008 eV (0.5%), a wider cell (where the site was the same) by 0.005 eV (0.3%), and more held layers by 0.05 eV (3.1%), where the percentages are of those energies' mean size.", "method": "Plane-wave PAW DFT in our DFT code. rev-vdW-DF2 made the structures and vibrations, from starts that learned potentials proposed, and r²SCAN+rVV10, optB88-vdW and RPBE are single points on those structures. optB88-vdW is close kin to rev-vdW-DF2, so their agreement shows little. RPBE has no dispersion, so it binds large fragments too weakly, to the slab and to each other. A star marks what is adsorbed. Energies are electronic, with no zero-point energy unless they say so. PET-MAD ran with D3 dispersion. The slab is Mo48Si24, with its lowest 32 atoms held, in a cell of 1.35 nm² by 27.5 Å, with a dipole correction. Its k-mesh is 2×2 shifted for structures and 3×3 shifted for energies, which are extrapolated from a Gaussian smearing of 0.2 eV. Each energy had a search for lower electronic states. rev-vdW-DF2's also tested for a magnet, and the other methods have spin only where it found one. In a bond or a structure the slab's atoms are marked (s) and the layer's (l), and z is from the slab's highest atom under the layer alone. Atoms count as bonded within 1.22 times the sum of their covalent radii plus 0.1 Å, and hollows of different stacking aren't told apart. Wavenumbers are with the slab held still, so by the reduced mass the stretch of a bond to one of its atoms is too low, by up to about half where that atom is much the lighter. The layer is held still too, so the stretch of a heavy atom's bond to one of its light atoms can be several times too low. The layer's copies are spectators, and whatever the equation names is added to them. Every structure has that same count, which stay whole on the slab but are arranged anew, and its energy is taken against the layer alone, as its own search arranged it, which needn't be the lowest way. What is added can squeeze the spectators into the rest of a small cell, which can cost more than on a wide face at this coverage. Only a metal atom that is added, bare or in a complex, may bond to spectators, and not if one of its ligands is their like. Any other bond to one counts as another species, and so as another step. Whether such a layer would form, or last at a process's temperature, isn't tested here.", "the_layer_alone_in_rev-vdW-DF2": {"copies_by_their_bonds": {"C to 1 Si": 8, "C to 1 Mo": 2}}, "known_errors": ["Against 9 binding energies of H, O and small molecules on Ru, Rh and Ir, derived from measurements, the mean absolute error was 0.33 eV (29% of the mean size) in rev-vdW-DF2, 0.49 (43%) in r²SCAN+rVV10, 0.33 (29%) in optB88-vdW and 0.29 (25%) in RPBE. In rev-vdW-DF2, all of them were too strong. RPBE's error is mostly that of NH₃ and two alkanes, which it binds too weakly or not at all. In rev-vdW-DF2, 7 differences between them of over 0.2 eV (0.61 on average) were 25% off, and 100% had the right sign. So rev-vdW-DF2 missed our pass mark (0.2 eV and 25%, with differences under 50% off and 85% right in sign). Trends between faces are barely tested. No measured case had a halogen, a precursor or a large ligand, or was on Mo or a compound.", "In all 26 whole reactions that were checked against tabulated enthalpies (of metal halides, carbonyls and RuO₄), all four methods put the way from the gaseous precursor to the film too far uphill, by a mean 1.6 to 1.9 eV a molecule (47% to 57% of the mean size). Their spread doesn't show this error, and how it's shared among the steps is unknown.", "That check is of clean faces. Among spectators only two values were checked, water's binding among O on Ru and CO's barrier to burning among O on Rh (with 0.44 of a layer, against the measured 0.5), and the mean absolute error was 0.18 eV (20% of the mean size) in rev-vdW-DF2, 0.33 (37%) in r²SCAN+rVV10, 0.18 (21%) in optB88-vdW and 0.27 (30%) in RPBE. These are too few for a pass.", "A lower arrangement may exist. A fragment that is no step's reactant has seldom had such a start.", "Of 161 random states and tops on covered faces, a search twice as long from another seed found one lower by over 0.1 eV for 29 (18%), by 1.12 eV at most, and only a higher one for 25. It found one for 1 of the 2 that had none.", "In 14 random cases with no spin in the narrower cells, VASP's r²SCAN+rVV10 gave the saddles' heights over their two ends within 0.008 eV of this program's on average (1.0% of their mean size), and 0.04 eV at worst."], "search": "The learned potential PET-MAD relaxed 56 starts, and then 48 changes to the lowest. The starts brought the free molecule down onto the layer or into a hole in it, or took its poses from the clean face, so a lower form may lie behind a barrier. Another learned potential relaxed the lowest again. DFT relaxed 8 of the proposed structures. The given state is from one that was taken from the path of a step.", "reaction": "MoO2Br2(g) → MoO2Br2*", "its_energy_eV": {"covered": {"rev-vdW-DF2": -1.1, "r²SCAN+rVV10": -1.5, "optB88-vdW": -1.05, "RPBE": 1.81, "range": "3.31 eV, 242% of their mean size (0.45 eV without RPBE)", "signs": "differ, but only by RPBE's"}, "clean": {"rev-vdW-DF2": -3.38, "r²SCAN+rVV10": -3.62, "optB88-vdW": -3.34, "RPBE": -1.33}}, "rise_from_the_clean_face_eV": {"rev-vdW-DF2": 2.28, "r²SCAN+rVV10": 2.12, "optB88-vdW": 2.3, "RPBE": 3.14, "range": "1.02 eV, 41% of their mean size (0.18 eV without RPBE)", "signs": "agree"}, "entrance": "PET-MAD pressed the molecule through the layer onto the slab and lifted it off in several ways, and DFT relaxed only the highest point of the lowest one or two, with the height of its centre held and springs that keep its bonds from stretching far, which can raise it. A point whose layer then moved by over 0.8 Å is passed over, so the easiest way in may be lower. It lay 5.7 Å from the slab, and at -0.31 eV against the free molecule in rev-vdW-DF2. So no clear barrier over the gas was seen, but the potential may hide one further in. The layer moved by up to 0.3 Å in that relaxation, so a point further in may lie higher.", "in_rev-vdW-DF2": {"bonded": "Mo to 4 Mo and 2 Si; Br to 1 Mo; O to 1 Mo and 1 Si; O to 2 Mo and 1 Si; Mo to a spectator's C", "bonded_on_the_clean_face": "Mo to 3 Mo and 3 Si; Br to 1 Mo (×2); O to 1 Mo and 1 Si (×2)", "bonds_to_the_slab_Å": {"Mo1–Si(s)": [2.43, 2.76], "Mo1–Mo(s)": [2.83, 2.96, 3.08, 3.45], "Br3–Mo(s)": [2.62], "O4–Si(s)": [1.73], "O4–Mo(s)": [2.05], "O5–Si(s)": [1.76], "O5–Mo(s)": [2.18, 2.19]}, "own_bonds_Å": {"Mo1–Br2": 2.62, "Mo1–Br3": 2.67, "Mo1–O4": 2.1, "Mo1–O5": 2.11}, "bader_charge_e": -2.56, "bader_charges_e": {"Mo1": 1.1, "Br2": -0.51, "Br3": -0.46, "O4": -1.33, "O5": -1.36}, "work_function_eV": {"the_layer_alone": 4.2, "with_it": 4.71}, "wavenumbers_cm-1": "58 80 92 125 136 157 172 185 223 325 388 440 489 546 591", "to_the_nearest_spectators_Å": ["Mo1–C(l) 2.44", "O4–H(l) 2.24", "O5–C(l) 2.73"], "structure_Å": "Mo1 0.00 0.00 0.96; Br2 -0.45 -0.60 3.48; Br3 -0.56 2.45 1.87; O4 -1.68 -1.26 0.90; O5 0.89 -1.80 0.32; Mo(s) -0.58 0.56 -1.75; Mo(s) 1.45 -0.89 -1.60; Mo(s) -0.22 3.04 -0.66; Mo(s) -0.95 -2.19 -0.78; Si(s) 1.75 1.33 -0.09; Si(s) -2.59 -0.09 0.01; Si(s) 1.30 -3.50 0.48; C(l) 2.14 0.80 1.82; H(l) -3.23 -2.52 1.91; C(l) 1.39 -3.51 2.38"}, "doubts": ["Some of these results are doubtful; see the notes after them."], "notes_on_the_results": {"doubts": ["MoO2Br2*, with the layer, moves an atom of the slab by about 0.79 Å, so it doesn't simply lie on the face as that was cut.", "On PET-MAD 17 of 112 starts of MoO2Br2* on the clean face broke up, so it may split as it lands. Its state is only the lowest that stayed whole."]}, "run_times": ["a search for a fragment's layers with the learned potential PET-MAD (168 atoms): 8,028 s on 16 vCPUs (AMD EPYC).", "anneals by molecular dynamics, and relaxations with a learned potential, and not DFT (112 atoms): 88 s on one shared H100.", "relaxations with a learned potential, and not DFT, 2 runs (112 to 117 atoms): 1 s each on one shared H100.", "rev-vdW-DF2 relaxation of a slab in our DFT code, 13 runs (112 to 117 atoms): 105 to 1,754 s each on 16 vCPUs (AMD EPYC, AMD EPYC 9755, Intel Xeon).", "rev-vdW-DF2 single point on a slab in our DFT code, with a search for lower electronic states, 5 runs (112 to 117 atoms): 97 to 906 s each on 16 vCPUs (AMD EPYC, AMD EPYC 9755, Intel Xeon).", "a search for a fragment's poses with the learned potential PET-MAD (77 atoms): 1,383 s on 16 vCPUs (AMD EPYC).", "a search for a fragment's poses among spectators with the learned potential PET-MAD (117 atoms): 1,857 s on 16 vCPUs (Intel Xeon).", "r²SCAN+rVV10 single point on a slab in our DFT code, with a search for lower electronic states, 3 runs (112 to 117 atoms): 274 to 784 s each on 16 vCPUs (AMD EPYC 9755, Intel Xeon).", "optB88-vdW single point on a slab in our DFT code, with a search for lower electronic states, 3 runs (112 to 117 atoms): 151 to 306 s each on 16 vCPUs (AMD EPYC, AMD EPYC 9755, Intel Xeon).", "RPBE single point on a slab in our DFT code, with a search for lower electronic states, 3 runs (112 to 117 atoms): 160 to 216 s each on 16 vCPUs (AMD EPYC 9755, Intel Xeon).", "rev-vdW-DF2 force constants of an adsorbate by finite differences in our DFT code (117 atoms): 1,081 s on 16 vCPUs (AMD EPYC 9755).", "rev-vdW-DF2 relaxation with a molecule's height held in our DFT code, with the learned potential PET-MAD choosing the steps, 2 runs (117 atoms): 175 to 555 s each on 16 vCPUs (AMD EPYC, Intel Xeon)."]}